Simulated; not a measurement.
{"title": "A matched pair for the selective deposition of HfO₂: HfCp(NMe₂)₃, with no inhibitor, on oxidised W and on SiO₂", "precursor": "HfCp(NMe₂)₃ [(cyclopentadienyl)tris(dimethylamido)hafnium]", "series": ["Selective deposition: HfCp(NMe₂)₃ [(cyclopentadienyl)tris(dimethylamido)hafnium], with no inhibitor, on two surfaces. The first is each member in turn, and the second is amorphous SiO₂ with 4.1 OH per nm²", "Selective deposition: each precursor, with no inhibitor, on two surfaces. The first is amorphous WO₃ with 4.1 OH per nm² (a model of tungsten's native oxide), and the second is amorphous SiO₂ with 4.1 OH per nm²"], "method": "Plane-wave PAW DFT, on periodic slabs. Learned potentials quenched any glass and proposed the poses and paths, and r²SCAN+rVV10 refined the lowest, so it gives the structures, bond lengths and charges. The other functionals' energies are single points on those structures, with hybrids only where the slab has a gap. A lower pose or path may exist, and only a few sorts of first reaction were searched.", "known_errors": "Such calculations failed our test of whether they predict a measured selectivity. A kinetic rule, which we fixed beforehand, turned their energies into a call of growth on one surface, on the other, or with no selectivity. It was right for 22 of 50 published cases (44%), where always saying “no selectivity” is right for 25. Of the 25 selective cases it got 6 and had 3 backwards, and it called 9 of the other 25 selective. Where all the functionals agreed it was right for 19 of 38. On 24 further cases it got 11, as does that same guess. This tests the slabs, the energies and that rule together, and says nothing of any one energy's accuracy. The simpler comparisons of rates that are given here weren't tested themselves, and neither they nor the methods' agreement should be read as a forecast of whether or where a film grows. Each surface is one small, ideal patch, which is taken to stay as it is. A rate is that of the most reactive site that was found, however scarce, so a face with few such sites can seem as reactive as one with many. Steps, grain boundaries, dirt, later reactions, the precursor's decomposition in the gas and the growth of nuclei are left out, so a ratio of first steps' rates isn't a film's selectivity. This method's transition states missed our check against measurements: r²SCAN+rVV10 put 18 of 19, mostly of small molecules on silicon and metals, lower against the gas than experiments do, and was off by 0.38 eV on average (76% of their mean size, or 3.7 decades in a rate at 250 °C), and rev-vdW-DF2 by 0.30 eV (59%). A second check judged r²SCAN+rVV10's mean errors by pass marks that we fixed beforehand. Its measurements are mostly of small molecules, and its desorptions mostly of weakly bound ones, near 200 K. The 55 free-energy barriers to desorption from metals were 22% off, mostly too high, which passes, but is no better than guessing one value for all (rev-vdW-DF2 was 30% off, mostly too low, and misses). Without Au and Ag r²SCAN+rVV10's error is 32%, which would miss. The 31 on bare oxides and graphite were 18% off, which passes (rev-vdW-DF2 was 29% off, and misses). The 20 prefactors of desorption were 1.5 decades off, mostly too high, which only just passes, but is no better than guessing one value for all. The 16 free-energy barriers to a first reaction on metals were 26% off, mostly too low, which misses (rev-vdW-DF2 was 26% off, mostly too low, and misses). The 14 free-energy barriers to a layer's decomposition on metals were 51% off, mostly too high, which misses, and is no better than guessing one value for all (rev-vdW-DF2 was 50% off, and misses). The worst was four times too high, in a perfect layer that left its fragments no free site, and 3 more layers gave no value. The 10 chances that a precursor reacts at a collision were 4.2 decades off, too high in 8, which misses, and is no better than guessing one value for all (rev-vdW-DF2 was 4.0 decades off, too high in 8, and misses). About half of those references are our estimates from the dose that saturates a face, whereas the calculation is for its best site. The 12 chances that H₂ or CH₄ reacts at a collision with a metal were 1.6 decades off, too high in 12, which passes (rev-vdW-DF2 was 1.0 decades off, too high in 10, and passes). The 43 full layers' densities were 27% off, which misses. On metals the outcome was right for 42 of 43 molecules that react on heating, and 18 of 27 that leave whole, which misses. Another 5 of its slowest cases hadn't ended. No rate was checked for a precursor of Mo, Ru or Hf, on a native oxide, or for any precursor on a layer. The SiO₂ slab isn't in its lowest form. The values here count from the slab as it was prepared, unless they say otherwise.", "definitions": "Energies are electronic ones, in eV, with no zero-point term. A binding energy, a top and a reaction energy count from the surface and the molecule apart, and are negative where they lie lower. A reaction's top is its highest saddle, or what stands in for one, and its products may lie higher still. Its barrier is that top above the whole molecule's bound state, as it's given. No barrier was searched between that state and the gas or a path's start, so the desorption barrier is taken as the binding's size. A reaction's values are those of the site where its path was followed, and its product may lie lower at another. A table of the fastest reaction's rates takes each method's own fastest at each temperature. A star marks what is bound to the surface, and ·H a molecule or ligand that has taken up a hydrogen.", "rates": {"about": "Rates are by transition-state theory, from each named method's energies on r²SCAN+rVV10's structures, with a value for each temperature. The spread is the range of the methods' logarithms. rev-vdW-DF2 and optB88-vdW are close kin, so their agreement shows little. Gases are ideal, with their translation, rigid rotation, symmetry number and spin. Calculated vibrations are r²SCAN+rVV10's harmonic ones, of the whole molecule and of the surface's light atoms that it engages. A small imaginary one counts as real, and any under 50 cm⁻¹ is raised to that. Estimated vibrations come from a rule of ours, which turns a gas's rigid motions into soft vibrations and is fitted to calculated ones, so their prefactors are only typical ones. On 919 calculated states, most of them outside that fit, it misses the free energy's thermal part by 12% on average (about 13-fold in a rate at 280 °C), and by far more with bulky ligands, so it's shifted to match a like calculated state where there is one. Every site is taken to cover 0.2 nm², to match the calculated one, to ignore its neighbours and to trap each molecule that strikes it while it's empty. Desorption follows from that by detailed balance. “At once” marks a constant over kT/h, about 10¹³ s⁻¹, where this theory fails and no spread is given. A reaction's rate is how fast an unreacted site is converted for good, if that were its only reaction. A product can fall back until its by-product leaves, or until a further step uses it up, which is assumed to take a second. Only the time that a site spends unreacted is counted, so a rate can exceed that step's. A reaction with no barrier, whose product lies below the bound molecule, is taken straight from the gas, with no wait as that molecule, so its rate is an upper limit. The rate includes the wait for a molecule, so it can't exceed the collisions, and methods that all reach that limit may still differ on the barrier. Tunnelling, other conformers and a weakly bound molecule's free gliding are left out, so the spread isn't the whole error. These are single steps on an ideal face, and not rates of growth.", "celsius": [150, 250, 350], "pressures_Pa": {"precursor": 10}}, "surfaces": {"oxidised W": {"is": "amorphous WO₃ with 4.1 OH per nm² (a model of tungsten's native oxide)", "note": "This is one patch of 1.5 nm² of one glass, whose sites differ from each other and from other patches'. All of its W is W(VI), where a real native oxide has lower oxides and the metal beneath it, which can take or give electrons.", "slab's_band_edges_from_the_vacuum_eV": {"r²SCAN+rVV10": {"highest_filled": -8.19, "lowest_empty": -5.36}, "HSE06-D3(BJ)": {"highest_filled": -8.97, "lowest_empty": -5.14}}}, "SiO₂": {"is": "amorphous SiO₂ with 4.1 OH per nm²", "note": "This is one patch of 1.5 nm² of one glass, whose sites differ from each other and from other patches'. It has strained small rings, and hollows about 5 Å deep.", "slab's_band_edges_from_the_vacuum_eV": {"r²SCAN+rVV10": {"highest_filled": -8.15, "lowest_empty": -1.93}, "HSE06-D3(BJ)": {"highest_filled": -9.09, "lowest_empty": -1.75}}}}, "precursor_on_the_clean_surfaces": {"oxidised W": {"cell": "1.46 nm², 105 atoms before the gas, 1×1 k-points and 540 eV", "doubts": ["Some of these results are doubtful; see the notes after them."], "whole_molecule": {"held_by": "1 bond between its Hf and the face's O and 1 bond between its N and the face's W", "shortest_distances_Å": {"its Hf to the face's O": 2.22, "its N to the face's W": 2.15}, "its_most_stretched_bond": "Hf–N, by 12%", "bader_charge_of_the_bound_molecule_e": 0.34, "binding_energy_eV": {"r²SCAN+rVV10": -1.79, "rev-vdW-DF2": -1.46, "optB88-vdW": -1.84, "HSE06-D3(BJ)": -1.55, "spread": "0.38 eV (21%)"}, "vibrations": "calculated", "desorption": {"log10_prefactor_per_second_at_250_C": 21.6, "log10_rate_constant_per_second": {"r²SCAN+rVV10": [2.1, 5.8, 8.3], "rev-vdW-DF2": [6.0, 9.0, 11.0], "optB88-vdW": [1.4, 5.3, 7.9], "HSE06-D3(BJ)": [4.9, 8.1, 10.2], "spread": [4.6, 3.7, 3.1]}}}, "fastest_reaction_by_r²SCAN+rVV10_at_250_C": {"equation": "O–H* + HfCp(NMe₂)₃ → O–Hf(C₅H₅)(NMe₂)₂* + HNMe₂", "doubts": ["Some of these results are doubtful; see the notes after them."], "sort": "exchange of its NMe₂ with the face's O–H", "reaction_energy_with_the_by_product_in_the_gas_eV": {"r²SCAN+rVV10": -1.51, "rev-vdW-DF2": -1.37, "optB88-vdW": -1.57, "HSE06-D3(BJ)": -1.72, "spread": "0.35 eV (23%)"}, "desorption_barrier_of_the_by_product_eV": {"r²SCAN+rVV10": 0.92, "rev-vdW-DF2": 0.78, "optB88-vdW": 0.92, "HSE06-D3(BJ)": 0.79, "spread": "0.14 eV (15%)"}, "vibrations": "calculated", "notes_on_the_results": {"doubts": ["No barrier was found on the path to its product, so its rate is an upper limit."]}}, "log10_rate_of_the_fastest_reaction_per_site_per_second": {"r²SCAN+rVV10": [4.1, 4.1, 4.0], "rev-vdW-DF2": [4.1, 4.1, 4.0], "optB88-vdW": [4.1, 4.1, 4.0], "HSE06-D3(BJ)": [4.1, 4.1, 4.0], "spread": [0.0, 0.0, 0.0]}, "other_reactions": [{"equation": "HfCp(NMe₂)₃ → Hf(C₅H₅)(NMe₂)₂* + NMe₂*", "r²SCAN+rVV10": {"reaction_energy_eV": -1.78}, "notes_on_the_results": {"doubts": ["At 250 °C its product mostly falls back."]}}], "notes_on_the_results": {"doubts": ["D3's coefficients for W switch near these structures, by a step of about 0.13 eV for each such atom, so HSE06-D3(BJ)'s values are less sure."]}}, "SiO₂": {"cell": "1.45 nm², 101 atoms before the gas, 1×1 k-points and 540 eV", "doubts": ["Some of these results are doubtful; see the notes after them."], "whole_molecule": {"held_by": "1 hydrogen bond between its N and the face's H", "shortest_distances_Å": {"its N to the face's H": 1.6}, "its_most_stretched_bond": "Hf–N, by 5%", "bader_charge_of_the_bound_molecule_e": 0.15, "binding_energy_eV": {"r²SCAN+rVV10": -1.3, "rev-vdW-DF2": -1.15, "optB88-vdW": -1.51, "HSE06-D3(BJ)": -1.37, "ωB97M-V": -1.32, "spread": "0.36 eV (28%)"}, "vibrations": "calculated", "desorption": {"log10_prefactor_per_second_at_250_C": 20.6, "log10_rate_constant_per_second": {"r²SCAN+rVV10": [6.2, 9.0, 10.9], "rev-vdW-DF2": [8.0, 10.4, 12.0], "optB88-vdW": [3.7, 6.9, 9.1], "HSE06-D3(BJ)": [5.4, 8.3, 10.3], "ωB97M-V": [6.0, 8.8, 10.7], "spread": [4.3, 3.5, 2.9]}}}, "fastest_reaction_by_r²SCAN+rVV10_at_250_C": {"equation": "O–H* + HfCp(NMe₂)₃ → O–Hf(C₅H₅)(NMe₂)₂* + HNMe₂", "sort": "exchange of its NMe₂ with the face's O–H", "lengths_at_its_top_Å": {"O–H, parting": 1.85, "H–N, forming": 1.02, "Hf–O, forming": 2.92}, "barrier_eV": "Its top lies below the bound state that is given.", "reaction_energy_with_the_by_product_in_the_gas_eV": {"r²SCAN+rVV10": -1.74, "rev-vdW-DF2": -1.66, "optB88-vdW": -1.95, "HSE06-D3(BJ)": -1.9, "ωB97M-V": -1.85, "spread": "0.29 eV (17%)"}, "desorption_barrier_of_the_by_product_eV": {"r²SCAN+rVV10": 0.58, "rev-vdW-DF2": 0.46, "optB88-vdW": 0.57, "HSE06-D3(BJ)": 0.44, "ωB97M-V": 0.62, "spread": "0.18 eV (31%)"}, "vibrations": "calculated"}, "log10_rate_of_the_fastest_reaction_per_site_per_second": {"r²SCAN+rVV10": [4.1, 4.1, 4.0], "rev-vdW-DF2": [4.1, 4.1, 4.0], "optB88-vdW": [4.1, 4.1, 4.0], "HSE06-D3(BJ)": [4.1, 4.1, 4.0], "ωB97M-V": [4.1, 4.1, 4.0], "spread": [0.0, 0.0, 0.0]}, "other_reactions": [{"equation": "O–H* + HfCp(NMe₂)₃ → O–Hf(NMe₂)₃* + CpH", "doubts": ["Some of these results are doubtful; see the notes after them."], "r²SCAN+rVV10": {"reaction_energy_with_the_by_product_in_the_gas_eV": -0.67}, "notes_on_the_results": {"doubts": ["Another proposed path, which might be lower, came to nothing in DFT."]}}], "notes_on_the_results": {"doubts": ["One of its paths starts from a minimum at about -1.8 eV in r²SCAN+rVV10, which lies below the bound molecule but wasn't counted as whole. A molecule that settles there is held more firmly, and may face higher barriers, than is given."]}}}, "comparison": {"about": "These are calculated steps on ideal slabs, and no forecast of whether or where a film grows, even where the methods agree. A rule that we built on such steps called 22 of 50 published cases of selective deposition rightly (44%), where always saying “no selectivity” gets 25. What follows comes from the same states as the rates above. The precursor's uptake is how often an empty site gains it for at least a second. Where the bound molecule stays that long, every collision is assumed to count, less any that a calculated saddle before that state turns back. Otherwise it's the collisions times the chance of its likeliest reaction that leaves its central atom there. It has a range where a product can fall back or carry that atom off, or where the whole molecule, if it ignored its neighbours, would fill most sites but leaves within a second, as the further step that uses that state up takes a second or no time. Where r²SCAN+rVV10 has a by-product leave within that second, its calculated exit is the further step, and gives no range.", "log10_of_the_precursor's_uptake_on_oxidised W_over_that_on_SiO₂": {"r²SCAN+rVV10": [0.0, 0.0, 0.0], "rev-vdW-DF2": [0.0, 0.0, 0.0], "optB88-vdW": [0.0, 0.0, 0.0], "HSE06-D3(BJ)": [0.0, 0.0, 0.0], "spread": [0.0, 0.0, 0.0]}, "at_250_C": "By r²SCAN+rVV10, on oxidised W the precursor is taken up by reacting (O–H* + HfCp(NMe₂)₃ → O–Hf(C₅H₅)(NMe₂)₂* + HNMe₂), at about 10^4 s⁻¹. On oxidised W DFT didn't search for a barrier on the way to that path's start, so the rate may be too high. On SiO₂ the precursor is taken up by reacting (O–H* + HfCp(NMe₂)₃ → O–Hf(C₅H₅)(NMe₂)₂* + HNMe₂), at about 10^4 s⁻¹. Its calculated uptake is within tenfold on the two by all 4 methods. It's over 1 s⁻¹ on both by all 4 methods."}, "run_times": {"about": "Measured hours of all the calculations that this pair draws on, most of which other records share. A card is a GPU.", "programs": ["dft", "dft", "PET-MAD-S 1.6.0", "dft-python", "simple-dftd3 1.7"], "r²SCAN+rVV10": {"core_hours": 342.11, "card_hours": 0.39}, "rev-vdW-DF2": {"core_hours": 8.55}, "optB88-vdW": {"core_hours": 10.29}, "HSE06-D3(BJ)": {"core_hours": 7.02, "card_hours": 0.11}, "ωB97M-V": {"core_hours": 16.42, "card_hours": 0.17}, "searches, and other runs": {"core_hours": 204.66, "card_hours": 0.2}}}